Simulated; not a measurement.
{"formula": "Sr2PdSi2", "space_group": "C2/m", "property": "electric field gradients and quadrupole couplings", "method": {"name": "r²SCAN", "program": "our DFT code", "known_error": "In our tests on 74 crystals, 83 quadrupole couplings of various elements lay typically 10% from the measured ones, and within 25% four times in five, though small ones can be far off."}, "notes": ["The gradients are for atoms at rest. Vzz is the tensor's principal value of largest size. A coupling is the size of eQVzz/h, for the isotope's tabulated quadrupole moment Q (Stone, IAEA, INDC(NDS)-0833, 2021). A site's number counts its element's sites in the structure's order.", "The gradient at Pd is what is left of large parts that cancel. In our repeats of gradients over 0.3 × 10²¹ V/m² that passed our other checks, our DFT code's and VASP's sizes differed by over a quarter at 3 of 36 sites of Pd and 12 of 55 of Pt."], "caution": "Some of these results are doubtful; see the notes after them.", "values": {"sites": {"Sr1": {"Vzz_1e21_V_per_m2": -2.19, "asymmetry": 0.76, "isotope": "87Sr", "quadrupole_coupling_size_MHz": 16.1, "highest_NQR_line_MHz": 2.56}, "Sr2": {"Vzz_1e21_V_per_m2": -4.15, "asymmetry": 0.01, "isotope": "87Sr", "quadrupole_coupling_size_MHz": 30.6, "highest_NQR_line_MHz": 5.1}, "Pd": {"Vzz_1e21_V_per_m2": 14.1, "asymmetry": 0.03, "Vzz_axis": "at 89° to its shortest bond (to Si)", "isotope": "105Pd", "quadrupole_coupling_size_MHz": 226, "highest_NQR_line_MHz": 67.7}, "Si1": {"Vzz_1e21_V_per_m2": 2.43, "asymmetry": 0.38}, "Si2": {"Vzz_1e21_V_per_m2": -0.95, "asymmetry": 0.93}}}, "structure": {"cell": {"a": 11.488, "b": 4.397, "c": 10.986, "beta": 115.34}, "sites": [["Sr", "4i", 0.1055, 0, 0.3981], ["Sr", "4i", 0.2845, 0, 0.8484], ["Pd", "4i", 0.4428, 0, 0.1816], ["Si", "4i", 0.0378, 0, 0.9177], ["Si", "4i", 0.4059, 0, 0.3927]], "relaxed_in": "r²SCAN", "starting_structure": "a calculated one from the Alexandria database"}, "ground_state": {"method": "r²SCAN", "program": "our DFT code", "energy_above_hull_meV_per_atom": 66, "magnetic_order": "none"}, "notes_on_the_results": {"notes": ["By Löwdin's projections, Pd's d orbitals hold 9.33 electrons, and dxy + dx²−y² − (dxz + dyz)/2 − dz² is −0.12, with z along the axis of Vzz. These counts move charge from anions to cations, so they compare only between sites with like neighbours, and to about 0.03 electron. A positive imbalance makes Vzz more positive, but uneven p orbitals, which aren't counted, often outweigh it.", "At Sr1, Sr2, Si1 and Si2, a coarser mesh of k-points may change the gradient by up to a quarter, or by 0.04 × 10²¹ V/m² where it is small.", "Where the asymmetry is near 1, Vzz's sign and axis say little."]}, "run_times": {"this_property": ["Our DFT code, r²SCAN single point with electric field gradients, 2 runs (10 atoms): 16 s (864 k-points) and 33 s (1,680 k-points) on 16 vCPUs (AMD EPYC).", "Our DFT code, r²SCAN single point (10 atoms, 400 k-points): 11 s on 16 vCPUs (AMD EPYC).", "Together these used 16 vCPU-minutes."]}}